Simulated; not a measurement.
{"formula": "FePt", "space_group": "Cm", "property": "magnetic ground state among collinear orders", "method": {"name": "r²SCAN", "program": "dft", "known_error": "On metals of V to Ni other than oxides and halides in our tests, it told rightly whether a magnet has a net moment or is an antiferromagnet in 82 of 96, made strong magnets' net moments 14% too large on average, and gave moments to 13 of 22 that have no magnetic order. Its competing phases and elements may have used any of our builds. Put on one zero, their energies agreed within 0.13 meV per atom in nine of ten, but about one magnetic run in fifty ended in another state."}, "notes": ["The moments are spins alone, and a site's is that within a sphere whose radius is about 0.4 of its atom's shortest bond.", "A label such as Fe1 counts that element's sites, in the structure's order.", "The values with spin–orbit coupling rest on a further run, with no atom moved and the spins started along c. All the others leave it out.", "Moments that are too large can reverse the polarisation's sign, as they do in iron.", "r²SCAN puts the magnetic metals Cr, Fe and Co too low in energy beside many of their compounds, so one that has been made can seem unstable, most of all where that element is among its competing phases.", "In our tests r²SCAN made most magnetic metals' net moments too large, a few by over half. A weak moment can be several times too large, and even a large one may not be real."], "caution": "Some of these results are doubtful; see the notes after them.", "structure": {"cell": {"a": 9.942, "b": 2.737, "c": 6.52, "beta": 108.26}, "sites": [["Fe", "2a", 0, 0, 0], ["Fe", "2a", 0.0537, 0, 0.5939], ["Fe", "2a", 0.3751, 0, 0.287], ["Pt", "2a", 0.3463, 0, 0.673], ["Pt", "2a", 0.6493, 0, 0.3269], ["Pt", "2a", 0.7181, 0, 0.942]], "relaxed_in": "r²SCAN", "starting_structure": "a calculated one from the Alexandria database"}, "values": {"magnetic_order": "ferromagnetic", "kind_of_order_is_decided_in_this_method": true, "net_moment_μB_per_formula_unit": 3.53, "magnetisation_T": 1.46, "site_moments_μB": {"Fe1": 3.29, "Fe2": 3.24, "Fe3": 3.24, "Pt1": 0.37, "Pt2": 0.42, "Pt3": 0.4}, "spin_polarisation_at_fermi_level_percent": -55, "with_spin_orbit": {"sizes_of_spin_moments_μB": {"Fe": 3.25, "Pt": 0.4}, "net_spin_moment_μB_per_formula_unit": 3.52}, "without_it_on_the_same_k_points": {"sizes_of_spin_moments_μB": {"Fe": 3.25, "Pt": 0.4}, "net_spin_moment_μB_per_formula_unit": 3.53}, "list_of_orders": [{"order": "parallel spins", "energy_meV_per_magnetic_atom": 0}, {"order": "spins opposed in none of the Fe2–Fe3 pairs at 2.61 Å, none of the Fe1–Fe2 pairs at 2.86 Å, none of the Fe1–Fe3 pairs at 2.89 Å and all at 3.61 Å", "energy_meV_per_magnetic_atom": 43}, {"order": "spins opposed in none of the Fe2–Fe3 pairs at 2.61 Å, all of the Fe1–Fe2 pairs at 2.86 Å, none of the Fe1–Fe3 pairs at 2.89 Å and none at 3.61 Å", "energy_meV_per_magnetic_atom": 54}, {"order": "spins opposed in all of the Fe2–Fe3 pairs at 2.61 Å, all of the Fe1–Fe2 pairs at 2.86 Å, all of the Fe1–Fe3 pairs at 2.89 Å and none at 3.61 Å", "energy_meV_per_magnetic_atom": 135}]}, "measured": ["Measured on FePt (L1_0, P4/mmm): saturation magnetisation 1.433 T.", "Measured on FePt (L1_0, P4/mmm): saturation magnetisation 1.433 T (298 K).", "Measured on FePt (P4/mmm): saturation magnetisation 1.382 T (bulk).", "Measured on FePt (P4/mmm): saturation moment per atom 1.7 μB (magnetization).", "Measured on FePt (L1_0, P4/mmm): saturation moment per atom 1.7 μB (approximate value, magnetometry)."], "ground_state": {"method": "r²SCAN", "program": "dft", "energy_above_hull_meV_per_atom": 92}, "notes_on_the_results": {"notes": ["By their coarse meshes of k-points, the list's energies can be several meV off.", "The polarisation is averaged over about 0.1 eV, and is negative since it favours the minority spin.", "The crystal lies 92 meV per atom above another structure of this formula, a measured one (COD 1540807) in space group P4/mmm.", "This is the lowest state found from 26 collinear starts. The list's distances and energies, per Fe, are from rougher runs with fewer k-points, on the structure relaxed from parallel spins. With the two compared states relaxed and with the full k-points, the best other state lies 32 meV per Fe higher. The list leaves out further states, from +75 up."]}}